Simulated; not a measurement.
{"title": "Selective deposition: binding and first reactions of SiH₃Me [methylsilane] on Si₀.₅Ge₀.₅(100)-(2×1), with one H on each dimer atom", "notation": "A star marks what is bound to the surface. Me is methyl.", "series": [{"series": "Selective deposition: SiH₃Me [methylsilane] on each surface", "what_changes": "the surface"}, {"series": "Selective deposition: each precursor on Si₀.₅Ge₀.₅(100)-(2×1), with one H on each dimer atom", "what_changes": "the precursor"}], "method": {"slab": "The slab was cut from the bulk crystal, with 7 atomic layers and an H-capped back. The lowest 2 layers and their H are held. For this record DFT relaxed all but the 32 held atoms of the slab's 80 (Ge₂₈Si₂₈H₂₄), in a periodic cell of 11.07 by 11.07 Å at 90° (1.22 nm²) that is 30 Å high.", "dft": "Plane-wave PAW DFT, with a cutoff of 510 eV (around which the plane waves fade out), a 2×2 mesh of k-points shifted from Γ by 0.5 and 0.5 of a step, Gaussian smearing of 0.01 eV and a dipole correction. Each gas is one molecule in a box, at the same cutoff. Structures were converged on r²SCAN+rVV10's own forces, to 0.03 eV/Å unless a doubt says otherwise, by our optimiser, in which a learned potential only chooses the next point. Each energy is then a single point with a search for lower electronic states, magnetic ones included. The values in HSE06-D3(BJ), optB88-vdW, rev-vdW-DF2 and ωB97M-V are such single points on r²SCAN+rVV10's structures, and not those methods' own minima or saddles.", "search_for_poses": "Poses of the whole molecule were proposed by the learned potential PET-MAD-S 1.6.0 and another learned potential, from 240 starts and by brief heating. DFT relaxed 6 of the lowest. The bound state is the lowest that stayed whole, of those and of the reactions' own starts, and a lower one may exist.", "search_for_reactions": "The sorts of reaction were chosen by rule, from the molecule's groups and the face's sites. Each was searched with the potential PET-MAD (PET-MAD-S 1.6, learned from r²SCAN without spin), with D3(BJ) added, from many docked starts at a few sites of each kind and from the lowest poses, by climbing from half-made bonds and by driving them. A second search with a learned potential proposed further paths. DFT followed the likeliest paths of the likeliest sorts, going by their tops and by how firmly their products are held. A product is its own path's, and a lower one may lie at another site. A saddle has a negative curvature in DFT, and was followed down on both sides. No barrier was searched for between the gas, the bound state and a path's own start. A lower path, or another reaction altogether, may exist.", "warnings": "The optimiser's points go through the program's interface for dynamics, which can warn of a trajectory's energy whenever the search jumps to an unrelated structure. A real change of electronic state at a given structure shows against its single point, and is then listed as a doubt.", "states": "All of these are r²SCAN+rVV10's, unless a key names another method. An atom's number is its place in the cell, and a bonded neighbour is any atom within about 1.3 times the sum of the covalent radii, which at a saddle can be a mere contact. Energies count from the surface before the step, with any arriving gas far away. An imaginary wavenumber is from DFT's curvature along a direction that the optimiser's model gave, so its size is a lower limit. Bader's charges are left out where their basins were doubtful, and on a slab with covalent bonds between like atoms, where their signs can mislead. Löwdin's are on another scale, and are too positive by the electrons that their orbitals miss, as their mean shows. A slab's gap and edges are those of the whole thin slab at its k-points, surface states and underside included, so they aren't the material's own. Those points omit Γ, so they can overstate even the slab's gap, and serve only to compare states. Where a molecule has no bound empty level, its LUMO is a state of its box. The dipole is the whole cell's, and is positive where its positive end is on top. Lists of vibrations hold the other atoms still, and so can give a smaller imaginary one. Positions are those of the molecule and the atoms that hold it, with the vacuum along +z."}, "known_errors": ["This method's transition states missed our check against measurements: r²SCAN+rVV10 put 18 of 19, mostly of small molecules on silicon and metals, lower against the gas than experiments do, and was off by 0.38 eV on average (76% of their mean size, or 3.7 decades in a rate at 250 °C), and rev-vdW-DF2 by 0.30 eV (59%). A second check judged r²SCAN+rVV10's mean errors by pass marks that we fixed beforehand. Its measurements are mostly of small molecules, and its desorptions mostly of weakly bound ones, near 200 K. The 55 free-energy barriers to desorption from metals were 22% off, mostly too high, which passes, but is no better than guessing one value for all (rev-vdW-DF2 was 30% off, mostly too low, and misses). Without Au and Ag r²SCAN+rVV10's error is 32%, which would miss. The 31 on bare oxides and graphite were 18% off, which passes (rev-vdW-DF2 was 29% off, and misses). The 20 prefactors of desorption were 1.5 decades off, mostly too high, which only just passes, but is no better than guessing one value for all. The 16 free-energy barriers to a first reaction on metals were 26% off, mostly too low, which misses (rev-vdW-DF2 was 26% off, mostly too low, and misses). The 14 free-energy barriers to a layer's decomposition on metals were 51% off, mostly too high, which misses, and is no better than guessing one value for all (rev-vdW-DF2 was 50% off, and misses). The worst was four times too high, in a perfect layer that left its fragments no free site, and 3 more layers gave no value. The 10 chances that a precursor reacts at a collision were 4.2 decades off, too high in 8, which misses, and is no better than guessing one value for all (rev-vdW-DF2 was 4.0 decades off, too high in 8, and misses). About half of those references are our estimates from the dose that saturates a face, whereas the calculation is for its best site. The 12 chances that H₂ or CH₄ reacts at a collision with a metal were 1.6 decades off, too high in 12, which passes (rev-vdW-DF2 was 1.0 decades off, too high in 10, and passes). The 43 full layers' densities were 27% off, which misses. On metals the outcome was right for 42 of 43 molecules that react on heating, and 18 of 27 that leave whole, which misses. Another 5 of its slowest cases hadn't ended. No rate was checked for a precursor of Mo, Ru or Hf, on a native oxide, or for any precursor on a layer.", "In r²SCAN+rVV10, 39 bound states moved by 0.02 eV on average (1% of the binding), and by 0.2 eV at most. The tops of 34 fastest reactions moved by 0.11 eV (11% of the barrier): four were lower by 0.1 to 0.5 eV, and three were higher, the worst by 0.8 and 1.2 eV. Once a slower reaction's top fell by 0.5 eV, which made it the fastest. Both searches share their potentials and their rules for sites, so they can miss the same path.", "Outside the rates, energies are electronic ones, extrapolated to no smearing, with no zero-point, thermal or entropy terms and no spin–orbit coupling. They hold for this slab and coverage, and the slab's size wasn't varied for this case.", "The face is one ideal slab, without steps, defects or impurities other than any that its description names, and it carries one such molecule in each cell.", "These are calculated steps on ideal slabs, and no forecast of whether or where a film grows, even where the methods agree. A rule that we built on such steps called 22 of 50 published cases of selective deposition rightly (44%), where always saying “no selectivity” gets 25.", "Our H-terminated SiGe(100) is taken to keep all its H, but a dimer's loss of H₂ costs only 1.7 eV on average in r²SCAN+rVV10. So a hot face has some bare dimers, whose reactions are left out, and can outweigh those that are given."], "doubts": ["The alloy is one random arrangement, with each layer half Ge and every dimer Si–Ge, whereas Ge gathers at a real face."], "binding": {"value": {"quantity": "adsorption energy, which is negative where it binds. With its sign turned it's the barrier to desorption, if none lies in the way of adsorption", "eV": {"r²SCAN+rVV10": -0.25, "HSE06-D3(BJ)": -0.37, "optB88-vdW": -0.34, "rev-vdW-DF2": -0.25, "ωB97M-V": -0.34}, "agreement": "The slab's 5 methods with dispersion agree on the sign, and span 0.12 eV, or 48% of r²SCAN+rVV10's value."}, "relaxed_poses_above_the_lowest_in_r²SCAN+rVV10_eV": "0.00, 0.00, 0.00, 0.00, 0.00, 0.01. These are the relaxations' own energies, before any search for a lower magnetic state.", "held_by": "no bond or hydrogen bond, going by distances", "shortest_distances_Å": {"its Si to the face's H": 2.98}, "states": {"the surface alone": {"bonded_neighbours_Å": {"H77": "Si53 1.49", "H80": "Ge56 1.54"}, "loewdin_charges_e": {"H77": -0.05, "H80": -0.01, "mean of all atoms": 0.03}, "gap_eV": {"r²SCAN+rVV10": 1.68, "HSE06-D3(BJ)": 2.07}, "band_edges_from_the_vacuum_eV": {"r²SCAN+rVV10": {"highest_filled": -5.06, "lowest_empty": -3.38}, "HSE06-D3(BJ)": {"highest_filled": -5.27, "lowest_empty": -3.2}}, "dipole_e_Å": 0.01}, "the free molecule": {"bonded_neighbours_Å": {"Si81": "H82 1.48, H84 1.48, H83 1.48, C85 1.87"}, "loewdin_charges_e": {"Si81": 0.74, "mean of all atoms": 0.04}, "homo_lumo_gap_eV": {"r²SCAN+rVV10": 8.06, "HSE06-D3(BJ)": 8.33}}, "the bound molecule": {"bonded_neighbours_Å": {"H77": "Si53 1.49", "H80": "Ge56 1.54", "Si81": "H82 1.49, H84 1.49, H83 1.49, C85 1.87"}, "loewdin_charges_e": {"H77": -0.06, "H80": -0.03, "Si81": 0.71, "mean of all atoms": 0.03}, "gap_eV": {"r²SCAN+rVV10": 1.67, "HSE06-D3(BJ)": 2.07}, "dipole_e_Å": 0.1}}, "vibrations": {"method": "r²SCAN+rVV10, harmonic, with imaginary wavenumbers written as negative", "moving_atoms": "CH6Si", "zero_point_energy_less_the_reactants_eV": 0.02, "wavenumbers_per_cm": [3113, 3110, 3026, 2212, 2207, 2185, 1451, 1449, 1271, 952, 942, 923, 875, 873, 703, 531, 526, 234, 137, 101, 83, 51, 38, 28]}, "positions_Å": "Si53 -0.55 6.06 15.13; Ge56 3.27 2.17 15.14; H77 -0.24 5.67 16.54; H80 2.84 2.48 16.58; Si81 2.37 5.20 17.89; H82 1.34 4.14 17.99; H83 2.66 5.43 16.45; H84 1.81 6.46 18.44; C85 3.92 4.71 18.81; H86 4.38 3.82 18.37; H87 4.66 5.51 18.79; H88 3.69 4.49 19.86"}, "reactions": [{"sort": "scission of its Si–H bond", "equation": "SiH₃Me → SiH₂Me* + H*, opening one of the face's Si–Ge bonds", "reacting_bonds": {"where_the_path's_search_began": "with the molecule's Si brought to a GeH bonded to three Si, and its H to a SiH bonded to three Ge, across the bond between those", "bonds_to_form": ["Si81–Ge50", "H83–Si53"], "bonds_to_break": ["Si81–H83", "Ge50–Si53"]}, "outcome": "One saddle was found on the path.", "values": [{"quantity": "barrier, from the bound molecule to the highest saddle", "eV": {"r²SCAN+rVV10": 2.0, "HSE06-D3(BJ)": 2.03, "optB88-vdW": 1.82, "rev-vdW-DF2": 1.82, "ωB97M-V": 2.11}, "agreement": "The slab's 5 methods with dispersion span 0.29 eV, or 14% of r²SCAN+rVV10's value."}, {"quantity": "energy of the highest saddle, from the reactants apart", "eV": {"r²SCAN+rVV10": 1.74, "HSE06-D3(BJ)": 1.65, "optB88-vdW": 1.48, "rev-vdW-DF2": 1.57, "ωB97M-V": 1.77}, "agreement": "The slab's 5 methods with dispersion agree on the sign, and span 0.29 eV, or 17% of r²SCAN+rVV10's value."}, {"quantity": "reaction energy with all the products on the surface, from the reactants apart", "eV": {"r²SCAN+rVV10": -0.3, "HSE06-D3(BJ)": -0.42, "optB88-vdW": -0.38, "rev-vdW-DF2": -0.27, "ωB97M-V": -0.38}, "agreement": "The slab's 5 methods with dispersion agree on the sign, and span 0.15 eV, or 50% of r²SCAN+rVV10's value."}], "states": [{"state": "the path's start", "is": "a minimum", "energy_eV": -0.19, "lengths_Å": {"Si81–Ge50": 4.09, "H83–Si53": 3.37, "Si81–H83": 1.49, "Ge50–Si53": 2.44}, "bonded_neighbours_Å": {"Ge50": "H74 1.54, Si47 2.40, Si42 2.41, Si53 2.44", "Si53": "H77 1.49, Ge46 2.38, Ge45 2.39, Ge50 2.44", "Si81": "H82 1.49, H84 1.49, H83 1.49, C85 1.87", "H83": "Si81 1.49"}, "loewdin_charges_e": {"Ge50": 0.02, "Si53": 0.23, "Si81": 0.73, "H83": -0.12, "mean of all atoms": 0.03}, "gap_eV": {"r²SCAN+rVV10": 1.68, "HSE06-D3(BJ)": 2.07}, "dipole_e_Å": 0.05}, {"state": "the saddle", "is": "a saddle", "energy_eV": 1.74, "lengths_Å": {"Si81–Ge50": 3.57, "H83–Si53": 1.69, "Si81–H83": 1.56, "Ge50–Si53": 3.48}, "angles_deg": {"H83–Si81–Ge50": 62, "Si53–Ge50–Si81": 51, "Si81–H83–Si53": 136, "Ge50–Si53–H83": 65}, "imaginary_wavenumber_per_cm": 110, "bonded_neighbours_Å": {"Ge50": "H74 1.57, Si47 2.40, Si42 2.42", "Si53": "H77 1.50, H83 1.69, Ge46 2.36, Ge45 2.36", "Si81": "H82 1.47, H84 1.49, H83 1.56, C85 1.85", "H83": "Si81 1.56, Si53 1.69"}, "loewdin_charges_e": {"Ge50": -0.32, "Si53": 0.41, "Si81": 0.88, "H83": -0.1, "mean of all atoms": 0.03}, "gap_eV": {"r²SCAN+rVV10": 1.34, "HSE06-D3(BJ)": 1.75}, "dipole_e_Å": 0.51}, {"state": "the path's end", "is": "a minimum", "energy_eV": -0.3, "lengths_Å": {"Si81–Ge50": 2.39, "H83–Si53": 1.49, "Si81–H83": 2.7, "Ge50–Si53": 4.17}, "bonded_neighbours_Å": {"Ge50": "H74 1.55, Si81 2.39, Si47 2.40, Si42 2.40", "Si53": "H83 1.49, H77 1.49, Ge46 2.37, Ge45 2.38", "Si81": "H84 1.49, H82 1.49, C85 1.87, Ge50 2.39", "H83": "Si53 1.49"}, "loewdin_charges_e": {"Ge50": -0.04, "Si53": 0.33, "Si81": 0.63, "H83": -0.08, "mean of all atoms": 0.03}, "gap_eV": {"r²SCAN+rVV10": 1.72, "HSE06-D3(BJ)": 2.12}, "dipole_e_Å": 0.15}], "vibrations_at_its_top": {"method": "r²SCAN+rVV10, harmonic, with imaginary wavenumbers written as negative", "moving_atoms": "CH8GeSi2", "zero_point_energy_less_the_reactants_eV": -0.02, "wavenumbers_per_cm": [3137, 3109, 3024, 2274, 2210, 2103, 1925, 1890, 1447, 1429, 1263, 1032, 937, 880, 867, 795, 732, 674, 653, 600, 561, 491, 483, 353, 304, 256, 187, 172, 146, 136, 101, 78, 51, 41, 26, -120]}, "positions_Å": {"the saddle": "Si42 7.04 6.93 13.91; Ge45 9.59 4.16 13.78; Ge46 12.41 7.05 13.89; Si47 9.69 9.58 13.98; Ge50 8.75 7.84 15.35; Si53 11.19 5.38 15.03; H74 7.84 8.71 16.30; H77 12.17 4.42 15.63; Si81 10.70 6.25 17.88; H82 11.31 7.54 17.52; H83 10.45 5.48 16.55; H84 11.68 5.37 18.58; C85 9.05 6.27 18.72; H86 8.34 6.91 18.18; H87 8.65 5.26 18.79; H88 9.19 6.66 19.73", "the path's end": "Si42 6.96 6.87 13.86; Ge45 9.66 4.19 13.85; Ge46 12.40 6.96 13.92; Si47 9.75 9.64 13.93; Ge50 8.13 8.45 15.23; Si53 11.08 5.50 15.24; H74 7.04 9.54 15.38; H77 11.98 4.58 16.00; Si81 8.53 7.86 17.51; H82 9.93 8.19 17.89; H83 10.28 6.25 16.24; H84 8.33 6.40 17.70; C85 7.31 8.82 18.55; H86 7.45 9.90 18.41; H87 6.28 8.58 18.26; H88 7.43 8.59 19.61"}}, {"sort": "exchange of its H with the face's Ge–H", "equation": "Ge–H* + SiH₃Me → Ge–SiH₂Me* + H₂", "reacting_bonds": {"where_the_path's_search_began": "at a GeH bonded to two Ge and one Si, with that group's own hydrogen", "bonds_to_form": ["H76–H82", "Si81–Ge52"], "bonds_to_break": ["Ge52–H76", "Si81–H82"]}, "outcome": "One saddle was found on the path.", "clusters": "A value “on a cluster” is the slab's in ωB97M-V, plus the named method's less ωB97M-V's on CH20Ge3Si3, which is cut from each structure around the reacting atoms, with H on its 11 cut bonds. A gas is its own cluster. Those runs are the DFT code's, all-electron and scalar-relativistic, with the functionals in x2c-TZVPPall with added diffuse functions, and with no counterpoise correction. CCSD(T) is on restricted Hartree–Fock orbitals, with a frozen core and frozen natural orbitals, in x2c-TZVPPall, and MP2 adds the step to x2c-QZVPPall with diffuse functions, without extrapolating. Whatever the cluster leaves out, such as most of a molecule's binding by dispersion, stays the hybrid's. As a test of the cut, the change from r²SCAN+rVV10 to ωB97M-V in the barrier differs by 0.02 eV between cluster and slab, or 1% of that value.", "values": [{"quantity": "barrier, from the bound molecule to the highest saddle", "eV": {"r²SCAN+rVV10": 1.98, "HSE06-D3(BJ)": 1.96, "optB88-vdW": 1.79, "rev-vdW-DF2": 1.74, "ωB97M-V": 2.29}, "agreement": "The slab's 5 methods with dispersion span 0.55 eV, or 28% of r²SCAN+rVV10's value."}, {"quantity": "energy of the highest saddle, from the reactants apart", "eV": {"r²SCAN+rVV10": 1.73, "CCSD(T) on a cluster": 2.02, "HSE06-D3(BJ)": 1.58, "optB88-vdW": 1.45, "rev-vdW-DF2": 1.49, "ωB97M-V": 1.95}, "agreement": "The slab's 5 methods with dispersion agree on the sign, and span 0.50 eV, or 29% of r²SCAN+rVV10's value."}, {"quantity": "reaction energy with all the products on the surface, from the reactants apart", "eV": {"r²SCAN+rVV10": -0.35, "CCSD(T) on a cluster": -0.38, "HSE06-D3(BJ)": -0.49, "optB88-vdW": -0.48, "rev-vdW-DF2": -0.42, "ωB97M-V": -0.33}, "agreement": "The slab's 5 methods with dispersion agree on the sign, and span 0.16 eV, or 46% of r²SCAN+rVV10's value."}, {"quantity": "reaction energy with the by-product in the gas, from the reactants apart", "eV": {"r²SCAN+rVV10": -0.33, "CCSD(T) on a cluster": -0.34, "HSE06-D3(BJ)": -0.44, "optB88-vdW": -0.43, "rev-vdW-DF2": -0.38, "ωB97M-V": -0.29}, "agreement": "The slab's 5 methods with dispersion agree on the sign, and span 0.15 eV, or 45% of r²SCAN+rVV10's value."}, {"quantity": "desorption energy of the by-product, which includes the surface's relaxation afterwards, with no barrier searched for", "eV": {"r²SCAN+rVV10": 0.02, "CCSD(T) on a cluster": 0.04, "HSE06-D3(BJ)": 0.05, "optB88-vdW": 0.05, "rev-vdW-DF2": 0.04, "ωB97M-V": 0.04}, "agreement": "The slab's 5 methods with dispersion agree on the sign, and span 0.03 eV."}], "states": [{"state": "the saddle", "is": "a saddle", "energy_eV": 1.73, "lengths_Å": {"H76–H82": 0.81, "Si81–Ge52": 3.8, "Ge52–H76": 2.32, "Si81–H82": 2.03}, "angles_deg": {"Ge52–H76–H82": 171, "Si81–H82–H76": 100, "H76–Ge52–Si81": 35, "H82–Si81–Ge52": 55}, "imaginary_wavenumber_per_cm": 334, "bonded_neighbours_Å": {"Ge52": "Ge44 2.50, Ge45 2.51, Si49 2.50", "H76": "H82 0.81", "Si81": "H84 1.47, H83 1.47, H79 1.67, C85 1.86", "H82": "H76 0.81"}, "loewdin_charges_e": {"Ge52": -0.23, "H76": 0.1, "Si81": 0.85, "H82": -0.02, "mean of all atoms": 0.03}, "gap_eV": {"r²SCAN+rVV10": 1.38, "HSE06-D3(BJ)": 1.74}, "dipole_e_Å": 0.54, "other_bonds_since_the_reactants": "H79–Si81 formed"}, {"state": "the path's end", "is": "a minimum", "energy_eV": -0.35, "lengths_Å": {"H76–H82": 0.74, "Si81–Ge52": 2.38, "Ge52–H76": 5.44, "Si81–H82": 5.46}, "bonded_neighbours_Å": {"Ge52": "Si81 2.38, Si49 2.45, Ge44 2.45, Ge45 2.46", "H76": "H82 0.74", "Si81": "H83 1.49, H84 1.49, C85 1.87, Ge52 2.38", "H82": "H76 0.74"}, "loewdin_charges_e": {"Ge52": -0.06, "H76": 0.03, "Si81": 0.63, "H82": 0.04, "mean of all atoms": 0.03}, "gap_eV": {"r²SCAN+rVV10": 1.68, "HSE06-D3(BJ)": 2.07}, "dipole_e_Å": 0.15}, {"state": "the surface after the step", "is": "a minimum", "lengths_Å": {"Si81–Ge52": 2.38}, "bonded_neighbours_Å": {"Ge52": "Si81 2.38, Si49 2.46, Ge44 2.45, Ge45 2.46", "Si81": "H83 1.49, H84 1.49, C85 1.87, Ge52 2.38"}, "loewdin_charges_e": {"Ge52": -0.07, "Si81": 0.63, "mean of all atoms": 0.03}, "gap_eV": {"r²SCAN+rVV10": 1.68, "HSE06-D3(BJ)": 2.07}, "band_edges_from_the_vacuum_eV": {"r²SCAN+rVV10": {"highest_filled": -4.87, "lowest_empty": -3.19}, "HSE06-D3(BJ)": {"highest_filled": -5.09, "lowest_empty": -3.01}}, "dipole_e_Å": 0.15}]}, {"sort": "exchange of its H with the face's Si–H", "equation": "Si–H* + SiH₃Me → Si–SiH₂Me* + H₂", "reacting_bonds": {"where_the_path's_search_began": "at a SiH bonded to two Ge and one Si, with that group's own hydrogen", "bonds_to_form": ["H73–H82", "Si81–Si49"], "bonds_to_break": ["Si49–H73", "Si81–H82"]}, "outcome": "One saddle was found on the path.", "doubts": ["Some of these results are doubtful; see the notes after them."], "clusters": "A value “on a cluster” is the slab's in ωB97M-V, plus the named method's less ωB97M-V's on CH20Ge3Si3, which is cut from each structure around the reacting atoms, with H on its 11 cut bonds. A gas is its own cluster. Those runs are the DFT code's, all-electron and scalar-relativistic, with the functionals in x2c-TZVPPall with added diffuse functions, and with no counterpoise correction. CCSD(T) is on restricted Hartree–Fock orbitals, with a frozen core and frozen natural orbitals, in x2c-TZVPPall, and MP2 adds the step to x2c-QZVPPall with diffuse functions, without extrapolating. Whatever the cluster leaves out, such as most of a molecule's binding by dispersion, stays the hybrid's. As a test of the cut, the change from r²SCAN+rVV10 to ωB97M-V in the barrier differs by 0.14 eV between cluster and slab, or 6% of that value.", "values": [{"quantity": "barrier, from the bound molecule to the highest saddle", "eV": {"r²SCAN+rVV10": 2.22, "HSE06-D3(BJ)": 2.16, "optB88-vdW": 2.08, "rev-vdW-DF2": 2.02, "ωB97M-V": 2.55}, "agreement": "The slab's 5 methods with dispersion span 0.53 eV, or 24% of r²SCAN+rVV10's value."}, {"quantity": "energy of the highest saddle, from the reactants apart", "eV": {"r²SCAN+rVV10": 1.97, "CCSD(T) on a cluster": 2.31, "HSE06-D3(BJ)": 1.79, "optB88-vdW": 1.74, "rev-vdW-DF2": 1.76, "ωB97M-V": 2.21}, "agreement": "The slab's 5 methods with dispersion agree on the sign, and span 0.47 eV, or 24% of r²SCAN+rVV10's value."}, {"quantity": "reaction energy with all the products on the surface, from the reactants apart", "eV": {"r²SCAN+rVV10": -0.24, "CCSD(T) on a cluster": -0.25, "HSE06-D3(BJ)": -0.39, "optB88-vdW": -0.35, "rev-vdW-DF2": -0.29, "ωB97M-V": -0.2}, "agreement": "The slab's 5 methods with dispersion agree on the sign, and span 0.19 eV, or 79% of r²SCAN+rVV10's value."}, {"quantity": "reaction energy with the by-product in the gas, from the reactants apart", "eV": {"r²SCAN+rVV10": -0.2, "CCSD(T) on a cluster": -0.2, "HSE06-D3(BJ)": -0.33, "optB88-vdW": -0.29, "rev-vdW-DF2": -0.25, "ωB97M-V": -0.14}, "agreement": "The slab's 5 methods with dispersion agree on the sign, and span 0.19 eV, or 95% of r²SCAN+rVV10's value."}, {"quantity": "desorption energy of the by-product, which includes the surface's relaxation afterwards, with no barrier searched for", "eV": {"r²SCAN+rVV10": 0.04, "CCSD(T) on a cluster": 0.06, "HSE06-D3(BJ)": 0.07, "optB88-vdW": 0.06, "rev-vdW-DF2": 0.04, "ωB97M-V": 0.06}, "agreement": "The slab's 5 methods with dispersion agree on the sign, and span 0.03 eV, about a value near zero."}], "notes": ["Where two minima follow each other on the path, the saddle between them wasn't located. They can differ in conformation or in bonding."], "states": [{"state": "the saddle", "is": "a saddle", "energy_eV": 1.97, "lengths_Å": {"H73–H82": 0.82, "Si81–Si49": 3.71, "Si49–H73": 2.27, "Si81–H82": 2.02}, "angles_deg": {"Si49–H73–H82": 168, "Si81–H82–H73": 99, "H73–Si49–Si81": 36, "H82–Si81–Si49": 56}, "imaginary_wavenumber_per_cm": 373, "bonded_neighbours_Å": {"Si49": "Si42 2.39, Ge41 2.43, Ge52 2.47", "H73": "H82 0.82", "Si81": "H83 1.47, H84 1.48, H78 1.68, C85 1.85", "H82": "H73 0.82"}, "loewdin_charges_e": {"Si49": -0.18, "H73": 0.07, "Si81": 0.83, "H82": -0.02, "mean of all atoms": 0.03}, "gap_eV": {"r²SCAN+rVV10": 1.31, "HSE06-D3(BJ)": 1.68}, "dipole_e_Å": 0.31, "other_bonds_since_the_reactants": "H78–Si81 formed"}, {"state": "the path's end", "is": "a minimum", "energy_eV": -0.24, "lengths_Å": {"H73–H82": 0.74, "Si81–Si49": 2.35, "Si49–H73": 3.95, "Si81–H82": 3.72}, "bonded_neighbours_Å": {"Si49": "Si81 2.35, Si42 2.36, Ge41 2.40, Ge52 2.46", "H73": "H82 0.74", "Si81": "H84 1.49, H83 1.49, C85 1.87, Si49 2.35", "H82": "H73 0.74"}, "loewdin_charges_e": {"Si49": 0.03, "H73": 0.02, "Si81": 0.6, "H82": 0.05, "mean of all atoms": 0.03}, "gap_eV": {"r²SCAN+rVV10": 1.68, "HSE06-D3(BJ)": 2.07}, "dipole_e_Å": 0.14}, {"state": "the surface after the step", "is": "a minimum", "lengths_Å": {"Si81–Si49": 2.34}, "bonded_neighbours_Å": {"Si49": "Si81 2.34, Si42 2.36, Ge41 2.40, Ge52 2.46", "Si81": "H84 1.49, H83 1.49, C85 1.87, Si49 2.34"}, "loewdin_charges_e": {"Si49": 0.04, "Si81": 0.6, "mean of all atoms": 0.03}, "gap_eV": {"r²SCAN+rVV10": 1.68, "HSE06-D3(BJ)": 2.07}, "band_edges_from_the_vacuum_eV": {"r²SCAN+rVV10": {"highest_filled": -4.9, "lowest_empty": -3.22}, "HSE06-D3(BJ)": {"highest_filled": -5.11, "lowest_empty": -3.04}}, "dipole_e_Å": 0.13}], "notes_on_the_results": {"doubts": ["By intermediate 1, Ge54–H78 parted too. The energies include that."]}}], "rates": {"about": "Rates are by transition-state theory, from each named method's energies on r²SCAN+rVV10's structures, with a value for each temperature. The spread is the range of the methods' logarithms. rev-vdW-DF2 and optB88-vdW are close kin, so their agreement shows little. Gases are ideal, with their translation, rigid rotation, symmetry number and spin. Calculated vibrations are r²SCAN+rVV10's harmonic ones, of the whole molecule and of the surface's light atoms that it engages. A small imaginary one counts as real, and any under 50 cm⁻¹ is raised to that. Estimated vibrations come from a rule of ours, which turns a gas's rigid motions into soft vibrations and is fitted to calculated ones, so their prefactors are only typical ones. On 919 calculated states, most of them outside that fit, it misses the free energy's thermal part by 12% on average (about 13-fold in a rate at 280 °C), and by far more with bulky ligands, so it's shifted to match a like calculated state where there is one. Every site is taken to cover 0.2 nm², to match the calculated one, to ignore its neighbours and to trap each molecule that strikes it while it's empty. Desorption follows from that by detailed balance. “At once” marks a constant over kT/h, about 10¹³ s⁻¹, where this theory fails and no spread is given. A reaction's rate is how fast an unreacted site is converted for good, if that were its only reaction. A product can fall back until its by-product leaves, or until a further step uses it up, which is assumed to take a second. Only the time that a site spends unreacted is counted, so a rate can exceed that step's. The rate includes the wait for a molecule, so it can't exceed the collisions, and methods that all reach that limit may still differ on the barrier. Tunnelling, other conformers and a weakly bound molecule's free gliding are left out, so the spread isn't the whole error. These are single steps on an ideal face, and not rates of growth.", "celsius": [150, 250, 350, 450], "gas_pressure_Pa": 10, "log10_collisions_with_a_site_per_second": [4.6, 4.5, 4.5, 4.5], "the_whole_molecule": {"vibrations": "calculated", "entropy_of_adsorption_J_per_mol_K_at_250_C_and_1_bar": -127, "desorption": {"log10_rate_constant_per_second": {"r²SCAN+rVV10": ["at once", "at once", "at once", "at once"], "rev-vdW-DF2": ["at once", "at once", "at once", "at once"], "optB88-vdW": [12.2, 12.7, 13.0, "at once"], "HSE06-D3(BJ)": [11.7, 12.4, 12.8, 13.0], "ωB97M-V": [12.1, 12.7, 13.0, "at once"]}}, "log10_share_of_sites_taken_if_it_did_not_react": {"r²SCAN+rVV10": [-8.6, -9.0, -9.2, -9.4], "rev-vdW-DF2": [-8.6, -9.0, -9.2, -9.4], "optB88-vdW": [-7.6, -8.2, -8.6, -8.8], "HSE06-D3(BJ)": [-7.1, -7.8, -8.3, -8.6], "ωB97M-V": [-7.5, -8.2, -8.5, -8.8], "spread": [1.5, 1.2, 0.9, 0.8]}}, "reactions": [{"equation": "SiH₃Me → SiH₂Me* + H*, opening one of the face's Si–Ge bonds", "vibrations": "calculated and estimated", "over_its_transition_state_from_the_bound_molecule": {"log10_prefactor_per_second_at_250_C": 12.9, "arrhenius_activation_energy_eV_at_250_C": {"r²SCAN+rVV10": 1.97, "rev-vdW-DF2": 1.8, "optB88-vdW": 1.79, "HSE06-D3(BJ)": 2.0, "ωB97M-V": 2.09}, "log10_rate_constant_per_second": {"r²SCAN+rVV10": [-10.6, -6.1, -3.1, -0.8], "rev-vdW-DF2": [-8.5, -4.4, -1.6, 0.4], "optB88-vdW": [-8.5, -4.4, -1.6, 0.4], "HSE06-D3(BJ)": [-10.9, -6.4, -3.3, -1.1], "ωB97M-V": [-12.0, -7.2, -4.0, -1.7], "spread": [3.5, 2.8, 2.4, 2.1]}}, "log10_reverse_rate_constant_per_second": {"r²SCAN+rVV10": [-11.4, -6.7, -3.4, -1.1], "rev-vdW-DF2": [-9.0, -4.7, -1.8, 0.3], "optB88-vdW": [-9.2, -4.9, -1.9, 0.2], "HSE06-D3(BJ)": [-11.8, -6.9, -3.7, -1.3], "ωB97M-V": [-12.8, -7.8, -4.3, -1.9], "spread": [3.8, 3.1, 2.5, 2.2]}, "log10_chance_that_a_colliding_molecule_reacts_before_it_leaves": {"r²SCAN+rVV10": [-23.7, -19.6, -16.8, -14.7], "rev-vdW-DF2": [-21.7, -17.9, -15.4, -14.0], "optB88-vdW": [-20.6, -17.1, -14.7, -13.3], "HSE06-D3(BJ)": [-22.7, -18.7, -16.0, -14.1], "ωB97M-V": [-24.1, -19.9, -17.0, -14.9], "spread": [3.5, 2.8, 2.3, 1.6]}, "log10_rate_per_site_per_second_if_it_were_the_only_reaction": {"r²SCAN+rVV10": [-19.2, -15.1, -12.3, -10.3], "rev-vdW-DF2": [-17.1, -13.4, -10.9, -9.5], "optB88-vdW": [-16.0, -12.6, -10.2, -8.8], "HSE06-D3(BJ)": [-18.1, -14.2, -11.6, -9.6], "ωB97M-V": [-19.5, -15.4, -12.5, -10.5], "spread": [3.5, 2.8, 2.3, 1.7]}}, {"equation": "Ge–H* + SiH₃Me → Ge–SiH₂Me* + H₂", "vibrations": "calculated", "over_its_transition_state_from_the_bound_molecule": {"log10_prefactor_per_second_at_250_C": 12.5, "log10_rate_constant_per_second": {"r²SCAN+rVV10": [-11.0, -6.5, -3.5, -1.3], "rev-vdW-DF2": [-8.2, -4.2, -1.5, 0.4], "optB88-vdW": [-8.8, -4.7, -1.9, 0.1], "HSE06-D3(BJ)": [-10.8, -6.3, -3.3, -1.1], "ωB97M-V": [-14.8, -9.5, -6.0, -3.4], "spread": [6.6, 5.3, 4.5, 3.8]}}, "log10_rate_per_site_per_second_if_it_were_the_only_reaction": {"r²SCAN+rVV10": [-19.6, -15.5, -12.7, -10.7], "rev-vdW-DF2": [-16.8, -13.2, -10.8, -9.0], "optB88-vdW": [-16.3, -12.9, -10.5, -8.7], "HSE06-D3(BJ)": [-17.9, -14.1, -11.5, -9.6], "ωB97M-V": [-22.3, -17.7, -14.5, -12.2], "spread": [6.0, 4.8, 4.0, 3.5]}}, {"equation": "Si–H* + SiH₃Me → Si–SiH₂Me* + H₂", "vibrations": "calculated and estimated", "over_its_transition_state_from_the_bound_molecule": {"log10_prefactor_per_second_at_250_C": 11.8, "log10_rate_constant_per_second": {"r²SCAN+rVV10": [-14.3, -9.3, -5.9, -3.5], "rev-vdW-DF2": [-11.9, -7.3, -4.3, -2.0], "optB88-vdW": [-12.6, -7.9, -4.8, -2.5], "HSE06-D3(BJ)": [-13.6, -8.7, -5.4, -3.0], "ωB97M-V": [-18.2, -12.5, -8.6, -5.7], "spread": [6.3, 5.2, 4.3, 3.7]}}, "log10_rate_per_site_per_second_if_it_were_the_only_reaction": {"r²SCAN+rVV10": [-22.9, -18.3, -15.1, -12.8], "rev-vdW-DF2": [-20.5, -16.3, -13.5, -11.4], "optB88-vdW": [-20.2, -16.1, -13.3, -11.3], "HSE06-D3(BJ)": [-20.7, -16.5, -13.7, -11.6], "ωB97M-V": [-25.7, -20.6, -17.1, -14.5], "spread": [5.5, 4.5, 3.8, 3.2]}}]}, "run_times": ["placing of the adsorbate's starts, by geometry alone: 4 s on 4 vCPUs (AMD EPYC).", "relaxations with a learned potential, and not DFT, 2 runs (88 atoms): 1 to 26 s each on one shared H100.", "anneals by molecular dynamics, and relaxations with a learned potential, and not DFT, 4 runs (86 to 88 atoms): 41 to 95 s each on one shared H100.", "search for poses with the learned potential PET-MAD-S 1.6.0 and D3 (88 atoms): 738 s on 16 vCPUs (AMD EPYC).", "r²SCAN+rVV10 relaxation, with the learned potential PET-MAD choosing the steps, 13 runs (80 to 88 atoms): 50 to 175 s each on 16 vCPUs (AMD EPYC, Intel Xeon).", "r²SCAN+rVV10 single point, with a search for lower electronic states, 18 runs (80 to 88 atoms): 74 to 307 s each on 16 vCPUs (AMD EPYC, Intel Xeon).", "r²SCAN+rVV10 relaxation of a molecule in the DFT code, with the learned potential PET-MAD choosing the steps, 3 runs (2 to 8 atoms): 48 to 98 s each on 8 vCPUs (Intel Xeon).", "r²SCAN+rVV10 single point of a molecule in the DFT code, with a search for lower electronic states, 3 runs (2 to 8 atoms): 13 to 48 s each on 8 vCPUs (AMD EPYC, Intel Xeon).", "search for the step's paths with the learned potential PET-MAD and D3(BJ), 3 runs (88 atoms): 1,482 to 2,255 s each on 16 vCPUs (AMD EPYC, Intel Xeon).", "first guesses at the step's saddles with the learned potential PET-MAD and D3(BJ), 3 runs (88 atoms): 263 to 295 s each on 16 vCPUs (AMD EPYC, Intel Xeon).", "searches for saddles and their ends with a learned potential, and not DFT, 9 runs (88 atoms): 15 to 187 s each on one shared H100.", "turning groups about their bonds, with no energies, 3 runs: 2 to 3 s each on 4 vCPUs (AMD EPYC).", "checks of the proposed structures with the learned potential PET-MAD and D3(BJ), 3 runs (88 atoms): 53 to 64 s each on 8 vCPUs (AMD EPYC).", "r²SCAN+rVV10 search for saddles and their ends in the DFT code, with the learned potential PET-MAD choosing the steps, 3 runs (88 atoms): 907 to 1,459 s each on 32 vCPUs (AMD EPYC, Intel Xeon).", "rev-vdW-DF2 single point of a molecule in the DFT code, with a search for lower electronic states, 3 runs (2 to 8 atoms): 10 to 67 s each on 8 vCPUs (AMD EPYC, Intel Xeon).", "optB88-vdW single point of a molecule in the DFT code, with a search for lower electronic states, 3 runs (2 to 8 atoms): 10 to 63 s each on 8 vCPUs (AMD EPYC, Intel Xeon).", "HSE06-D3(BJ) single point of a molecule in the DFT code, with a search for lower electronic states, 3 runs (2 to 8 atoms): 10 to 83 s each on 8 vCPUs (AMD EPYC, Intel Xeon).", "ωB97M-V single point of a molecule in the DFT code, with a search for lower electronic states, 3 runs (2 to 8 atoms): 30 to 57 s each on 8 vCPUs (AMD EPYC).", "rev-vdW-DF2 single point, with a search for lower electronic states, 2 runs (80 to 88 atoms): 50 to 212 s each on 16 vCPUs (AMD EPYC, Intel Xeon).", "optB88-vdW single point, with a search for lower electronic states, 2 runs (80 to 88 atoms): 70 to 103 s each on 16 vCPUs (AMD EPYC).", "HSE06-D3(BJ) single point, with a search for lower electronic states, 2 runs (80 to 88 atoms): 330 to 726 s each on 16 vCPUs (AMD EPYC).", "ωB97M-V single point, with a search for lower electronic states, 2 runs (80 to 88 atoms): 2,524 to 2,538 s each on 16 vCPUs (AMD EPYC, Intel Xeon).", "rev-vdW-DF2 single points on 3 structures in the DFT code, with a search for lower electronic states (88 atoms): 286 s on 16 vCPUs (Intel Xeon).", "optB88-vdW single points on 3 structures in the DFT code, with a search for lower electronic states (88 atoms): 201 s on 16 vCPUs (AMD EPYC).", "HSE06-D3(BJ) single points on 3 structures in the DFT code, with a search for lower electronic states (88 atoms): 1,569 s on 16 vCPUs (AMD EPYC).", "ωB97M-V single points on 3 structures in the DFT code, with a search for lower electronic states (88 atoms): 16,316 s on 16 vCPUs (Intel Xeon).", "rev-vdW-DF2 single points on 4 structures in the DFT code, with a search for lower electronic states, 2 runs (88 atoms): 490 to 614 s each on 16 vCPUs (Intel Xeon).", "optB88-vdW single points on 4 structures in the DFT code, with a search for lower electronic states, 2 runs (88 atoms): 312 to 600 s each on 16 vCPUs (Intel Xeon).", "HSE06-D3(BJ) single points on 4 structures in the DFT code, with a search for lower electronic states, 2 runs (88 atoms): 2,530 to 6,450 s each on 16 vCPUs (Intel Xeon).", "ωB97M-V single points on 4 structures in the DFT code, with a search for lower electronic states, 2 runs (88 atoms): 8,620 to 13,316 s each on 16 vCPUs (AMD EPYC, Intel Xeon).", "r²SCAN+rVV10 force constants by finite differences in the DFT code, 10 runs (80 to 88 atoms): 120 to 6,714 s each on 16 vCPUs (AMD EPYC, Intel Xeon).", "r²SCAN+rVV10 force constants by finite differences in the DFT code, 2 runs (2 to 8 atoms): 35 to 513 s each on 8 vCPUs (Intel Xeon).", "single points of a molecule or a capped cluster in HSE06-D3(BJ), ωB97M-V, r²SCAN+rVV10, in a triple-zeta basis, in the DFT code, 13 runs (2 to 27 atoms): 9 to 83 s each on 8 vCPUs (Intel Xeon).", "CCSD(T) of a molecule or a capped cluster in a triple-zeta basis, with MP2 in a quadruple-zeta one, in the DFT code, 2 runs (19 atoms): 59 to 137 s each on 16 vCPUs (AMD EPYC, Intel Xeon).", "CCSD(T) of a molecule or a capped cluster in a triple-zeta basis, with MP2 in a quadruple-zeta one, in the DFT code, 3 runs (2 to 8 atoms): 3 to 9 s each on 8 vCPUs (Intel Xeon).", "CCSD(T) of a molecule or a capped cluster in a triple-zeta basis, with MP2 in a quadruple-zeta one, in the DFT code, 8 runs (25 to 27 atoms): 64 to 460 s each on 32 vCPUs (AMD EPYC, Intel Xeon)."]}